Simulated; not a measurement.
{"formula": "MgCr4S8", "space_group": "R-3m", "property": "magnetocrystalline anisotropy and orbital moments", "method": {"name": "r²SCAN with spin–orbit coupling, in the projected form, by second variation, summed by tetrahedra, without the spins' canting", "program": "dft", "known_error": "On 20 ferromagnetic metals in our tests, given their measured structures and orders, it had the measured easy direction for 16 and the anisotropy constant within a factor of two for 10, but another order can reverse its sign. r²SCAN has no unique form for spins that can tilt. On 60 random magnets with small cells, in the DFT code but with smearing, older PAW data and coarser k-meshes, the spin–orbit part in its multicollinear form, which we trust less, differed from the projected form's by a median of 21%, and had the other sign for 6."}, "notes": ["The anisotropy field is 2K/M, the magnetic hardness is √(K/μ₀M²), and the bound on the energy product is for a coercivity as large as that field.", "The anisotropy is for 0 K, and includes the dipolar energy. We haven't tested the orbital moments against measurements.", "An element's sites are numbered as they come in the structure.", "The remaining notes are on the crystal's structure and ground state.", "Without a U, r²SCAN can turn an insulating sulfide or selenide with moments into a metal, as r²SCAN did GaV₄S₈ in our tests, though most such metals had no gap in HSE06 either.", "r²SCAN can give a metal moments that are too large, or that the real one lacks, and can choose the wrong order."], "caution": "The crystal's structure or ground state is in some doubt; see the notes after the results.", "structure": {"cell": {"a": 6.962, "c": 16.999}, "sites": [["Mg", "3a", 0, 0, 0], ["Cr", "3b", 0, 0, 0.5], ["Cr", "9e", 0.5, 0, 0], ["S", "6c", 0, 0, 0.2574], ["S", "18h", 0.1576, 0.8424, 0.5853]], "relaxed_in": "r²SCAN", "starting_structure": "a calculated one from the Materials Project"}, "values": {"anisotropy_constant_MJ_per_m3": 0.15, "anisotropy_energy_meV_per_magnetic_atom": 0.054, "easy_axis": "c", "direction_is_clear_of_the_k_point_error": true, "anisotropy_field_T": 0.75, "magnetic_hardness_parameter": 0.87, "bound_on_the_energy_product_kJ_per_m3": 48, "spin_magnetisation_T": 0.49, "orbital_moments_μB": {"spins along c": {"Cr1": -0.02, "Cr2": -0.02, "S1": 0.008, "S2": 0.003}, "spins along a": {"Cr1": -0.019, "Cr2": -0.019, "S1": 0.009, "S2": 0.002}}}, "ground_state": {"method": "r²SCAN", "program": "dft", "energy_above_hull_meV_per_atom": 96, "magnetic_order": "ferromagnetic"}, "notes_on_the_results": {"notes": ["Spin–orbit coupling is added to the collinear state by second variation. In r²SCAN the spin moments within atomic spheres are Cr1 2.68, Cr2 2.64, S1 −0.30, S2 −0.14 μB. The magnetic atoms are taken to be those of Cr1 and Cr2.", "The easy axis is c. Spins at right angles to it, along a, cost 0.054 meV per magnetic atom more, so K = 0.146 MJ/m³, to within about 0.029 from the k-points and how they are summed.", "In meV per magnetic atom, the energy along a less that along c is made of +0.0314 from spin–orbit coupling in second variation with smearing, +0.0218 from removing the smearing and +0.0009 from the dipolar fields between the atoms (without a sample's shape). Half the change in each element's spin–orbit energy is Mg +0.0001, Cr +0.0134, S +0.0194. That splits what two elements cause together equally between them, and would add up to the first part if second order were exact. The shares leave out what removing the smearing adds, so they are at best a rough guide to which element causes the anisotropy.", "Orbital moments are means over a site's atoms, projected on orthogonalised (Löwdin) atomic orbitals, in second variation, and positive where parallel to the atom's spin.", "The dipolar part is summed over the spin density of the run without spin–orbit coupling. It leaves out each atom's field on itself, taking an atom to be all the points that lie nearest to it.", "In its projected form, r²SCAN sees the spin density only along the direction that is being tested, so a tilt of the spins away from that direction has no exchange field. Symmetry lets the spins cant when they lie along some of these directions. The projected form leaves out the energy of that canting, which can exceed the whole anisotropy, and reverse its sign.", "The finest k-mesh has 1,944 points. The directions' energies are summed on it by tetrahedra, which have no smearing but converge more slowly with the k-mesh. The density, the spin and orbital moments and the elements' shares have a Gaussian smearing of 0.1 eV. The PAW data and the cutoff, of 528 eV, are the defaults of the DFT code.", "The remaining notes are on the crystal's structure and ground state.", "Another structure of this formula, one from the Materials Project in space group F-43m, lies 15 meV per atom below the crystal."]}, "run_times": {"this_property": ["r²SCAN single point (13 atoms, 243 k-points, spin-polarised): 31 s on 4 vCPUs (Intel Xeon).", "NumPy and SciPy, dipolar sum over the spin density: 14 s on 4 vCPUs (Intel Xeon).", "r²SCAN single point with force-theorem magnetic anisotropy, continued from the converged state (13 atoms, 243 k-points, 1,944-point k-mesh for the non-self-consistent bands, spin-polarised): 4.5 min on 4 vCPUs (Intel Xeon).", "Together these used 21 vCPU-minutes."]}}